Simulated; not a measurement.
{"formula": "CaBi2MnO6", "space_group": "R3", "property": "electronic permittivity and Born charges", "method": {"name": "HSE06 perturbation theory, with the ions held, on the structure from r²SCAN+U (U = 1.7 eV on Mn), in its magnetic order and averaged over that order's domains", "program": "dft", "known_error": "In our tests of HSE06 on 15 magnetic insulators, beside four in which it gave no value or didn't finish, the electronic permittivity was typically 6% from the measured one, and no crystal's mean error was much over 10%, except in two compounds of Eu, whose values were 20 and 51% too high."}, "notes": ["The indices and the reflectance, at normal incidence, hold well below the gap and above the vibrations, and the polarisability is by Clausius and Mossotti's relation. A single permittivity is a mean over directions, and the single index and the reflectance follow from the mean electronic permittivity. The principal indices are listed lowest first, and the birefringence is their spread.", "Tensors have x along a and y in the plane of a and b, and a Born tensor is that of the atom at its site's listed position, with a row for each direction of the field. An element's sites are numbered in the structure's order.", "The structure's stability wasn't tested in HSE06.", "The values leave out spin–orbit coupling.", "The remaining notes are on the crystal's structure and ground state.", "In our tests on oxides, the gap in r²SCAN with a U missed measured ones by 0.5 eV on average, and was about as often too wide as too narrow.", "With spin–orbit coupling a gap in r²SCAN+U is usually too narrow, so it needn't be nearer the real one than the gap without.", "r²SCAN+U can choose the wrong magnetic order, or give one to a crystal that really has none."], "values": {"electronic_permittivity": 5.88, "refractive_index": 2.42, "principal_refractive_indices": [2.377, 2.447, 2.447], "birefringence": 0.071, "reflectance_below_the_gap": 0.173, "electronic_polarisability_Å3_per_formula_unit": 19.8, "electronic_permittivity_tensor": [[5.99, 0, 0], [0, 5.99, 0], [0, 0, 5.65]], "born_charges_e": [{"site": "Ca", "mean": 2.81, "tensor": [[2.86, 0.27, 0], [-0.27, 2.86, 0], [0, 0, 2.7]]}, {"site": "Bi1", "mean": 4.62, "tensor": [[5.26, -0.51, 0], [0.51, 5.26, 0], [0, 0, 3.33]]}, {"site": "Bi2", "mean": 4.63, "tensor": [[4.28, 0.22, 0], [-0.22, 4.28, 0], [0, 0, 5.34]]}, {"site": "Mn", "mean": 4.02, "tensor": [[4.1, 0.48, 0], [-0.48, 4.1, 0], [0, 0, 3.87]]}, {"site": "O1", "mean": -2.64, "tensor": [[-2.0, 0.24, -0.33], [0.62, -3.21, -0.25], [-0.47, -0.28, -2.71]]}, {"site": "O2", "mean": -2.72, "tensor": [[-2.42, -0.11, -0.92], [-0.18, -3.38, -0.26], [-0.95, -0.45, -2.38]]}]}, "structure": {"cell": {"a": 5.716, "c": 14.227}, "sites": [["Ca", "3a", 0, 0, 0], ["Bi", "3a", 0, 0, 0.2208], ["Bi", "3a", 0, 0, 0.7238], ["Mn", "3a", 0, 0, 0.5131], ["O", "9b", 0.0482, 0.77, 0.5992], ["O", "9b", 0.0914, 0.3421, 0.1113]], "relaxed_in": "r²SCAN+U (U = 1.7 eV on Mn)", "starting_structure": "a calculated one from the Alexandria database"}, "ground_state": {"method": "r²SCAN+U", "program": "dft", "energy_above_hull_meV_per_atom": 68, "magnetic_order": "antiferromagnetic"}, "run_times": {"this_property": ["HSE06 single point (20 atoms, 18 k-points, spin-polarised): 70 s on 16 vCPUs (Intel Xeon).", "HSE06 DFPT permittivity and Born charges with their ground state (20 atoms, 18 k-points, further k-points of its own for the field's response, spin-polarised): 10 min on 32 vCPUs (Intel Xeon).", "Together these used 5.7 vCPU-hours."]}}